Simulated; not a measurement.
{"formula": "CsNa2BiBr6", "space_group": "R3", "property": "Bader charges", "method": {"name": "r²SCAN+rVV10, with Bader's analysis of the density", "program": "our DFT code", "known_error": "In our tests on over 100 crystals, our DFT code's and VASP's mean charges of an element differed by 0.01 e in the median, and by about 0.3 e at most, in perchlorates, where our DFT code's match a calculation with all the electrons."}, "notes": ["A Bader charge is not an oxidation state: in a salt it's usually smaller, and in an alloy it also counts how the atoms share the space.", "Our own script averages the atoms' charges, and gives any maximum of the density on a bond between two like atoms of a non-metal or metalloid to those atoms.", "The values leave out spin–orbit coupling.", "The remaining notes are on the crystal's structure and ground state.", "Without spin–orbit coupling, the gap in r²SCAN+rVV10 of a compound of Pb, Bi or Po can be far wider than the real one, as it is in PbTe and Bi₂Te₃.", "With spin–orbit coupling a gap in r²SCAN+rVV10 is usually too narrow, so it needn't be nearer the real one than the gap without."], "values": {"mean_charges_e": {"Cs": 0.86, "Na": 0.87, "Bi": 1.53, "Br": -0.69}, "mean_basin_volumes_Å3": {"Cs": 40.3, "Na": 9.6, "Bi": 23.0, "Br": 42.6}}, "structure": {"cell": {"a": 7.577, "c": 20.575}, "sites": [["Cs", "3a", 0, 0, 0], ["Na", "3a", 0, 0, 0.2132], ["Na", "3a", 0, 0, 0.7376], ["Bi", "3a", 0, 0, 0.5455], ["Br", "9b", 0.0007, 0.334, 0.4735], ["Br", "9b", 0.1232, 0.7809, 0.3021]], "relaxed_in": "r²SCAN+rVV10", "starting_structure": "a calculated one from the Alexandria database"}, "ground_state": {"method": "r²SCAN+rVV10", "program": "our DFT code", "energy_above_hull_meV_per_atom": 43, "magnetic_order": "none"}, "run_times": {"this_property": ["Our DFT code, r²SCAN+rVV10 single point with Bader charges (10 atoms, 5×5×5 k-mesh): 69 s on 4 vCPUs (Intel Xeon)."]}}